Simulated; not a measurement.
{"formula": "Ag2CdSnTe4", "space_group": "I-42m", "property": "lattice thermal conductivity", "of": {"temperature_K": 300}, "method": {"name": "the phonons' Boltzmann equation with three-phonon, four-phonon and isotope scattering, and wave-like tunnelling between branches, on forces from r²SCAN+rVV10", "program": "The DFT code, phono3py 4.13 and FourPhonon 1.3, with our own scripts for the force constants", "known_error": "In our test of r²SCAN near 300 K on 7 crystals with such strongly damped phonons, it was typically a factor of 1.4 from the measured value, and mostly too low."}, "notes": ["The crystal is taken as perfectly ordered, and any mixing of its elements on one kind of site, as in a solid solution, would usually lower the conductivity, and greatly if their masses differ widely.", "The conductivity is a mean over directions, for the perfect lattice as it is at 0 K, whether or not that survives to this temperature.", "The force constants were fitted to the forces in 140 randomly displaced supercells, without the long-range forces of Born charges, for which the crystal's gap in r²SCAN+rVV10 is too narrow.", "The strongest bonds set the cubic forces' share, which says little of a loosely held atom.", "The carriers' medians are weighted by the heat that each mode carries, and that of the free path needn't be the product of the other two. These medians follow whichever modes still carry the heat, so more scattering can raise them.", "Branches are counted from the lowest at each wavevector.", "The phonons' mesh has 1,210 wavevectors, and a listed mode's share of the heat is that of all its equivalent wavevectors together. The modes nearest Γ also stand for the longer waves that the mesh misses, so their shares, and those of the lowest frequencies, depend on the mesh. The four-phonon rates are sampled at random, so the lifetime and share of a mode that is scattered mostly that way can be far off.", "Tunnelling between branches is in the conductivity, and is left out of the shares of the heat and of the medians.", "The grains' walls are taken to scatter every phonon. The values by axis within one grain have the bulk crystal's tunnelling.", "Wavevectors q are in the reciprocal axes of the conventional cell.", "The values leave out spin–orbit coupling.", "The remaining notes are on the crystal's structure and ground state.", "r²SCAN+rVV10 puts Cu's and Ag's filled d levels too high, so such a compound's gap is typically 0.6 to 1.1 eV too narrow, and can close.", "With spin–orbit coupling a gap in r²SCAN+rVV10 is usually too narrow, so it needn't be nearer the real one than the gap without."], "caution": "Some of these results are doubtful; see the notes after them.", "values": {"conductivity_W_per_m_K": 0.94, "conductivity_by_axis_W_per_m_K": {"a": 0.98, "b": 0.98, "c": 0.84}, "isotopically_pure_conductivity_W_per_m_K": 0.94, "conductivity_in_100_nm_grains_W_per_m_K": 0.69, "conductivity_by_axis_within_one_100_nm_grain_W_per_m_K": {"a": 0.76, "b": 0.76, "c": 0.56}, "frequency_below_which_heat_is_carried_in_100_nm_grains_cm-1": {"50%": 30, "90%": 81}, "percent_of_heat_by_the_lowest_three_branches_in_100_nm_grains": 47, "lattice_thermal_diffusivity_mm2_per_s": 0.77, "isochoric_heat_capacity_MJ_per_m3_K": 1.21, "heat_carriers": {"median_free_path_nm": 18, "median_speed_km_per_s": 1.4, "median_lifetime_ps": 11, "percent_of_heat_capacity_that_carries_half_the_heat": 1.1}, "frequency_below_which_heat_is_carried_cm-1": {"50%": 21, "90%": 73}, "percent_of_heat_by_frequency_cm-1": {"0 to 10": 14, "10 to 20": 33, "20 to 30": 15, "30 to 40": 11, "40 to 50": 5, "50 to 60": 4, "60 to 70": 5, "70 to 80": 5, "80 to 90": 4, "over 90": 4}, "percent_of_heat_by_branch": {"1": 24, "2": 22, "3": 13, "4": 4, "5": 4, "6": 7, "7 to 24": 25}, "modes_that_carry_the_most_heat": [{"branch": 3, "at": "q = (0, 0, 1/5)", "equivalent_wavevectors": 2, "frequency_cm-1": 16, "speed_km_per_s": 3.0, "lifetime_ps": 80, "percent_of_heat": 4.4}, {"branch": 3, "at": "q = (1/11, 0, 0)", "equivalent_wavevectors": 4, "frequency_cm-1": 14, "speed_km_per_s": 3.0, "lifetime_ps": 38, "percent_of_heat": 3.6}, {"branch": 1, "at": "q = (1/11, 0, 1/5)", "equivalent_wavevectors": 8, "frequency_cm-1": 8, "speed_km_per_s": 1.1, "lifetime_ps": 150, "percent_of_heat": 3.5}, {"branch": 2, "at": "q = (1/11, 0, 0)", "equivalent_wavevectors": 4, "frequency_cm-1": 8, "speed_km_per_s": 1.6, "lifetime_ps": 120, "percent_of_heat": 3.2}, {"branch": 1, "at": "q = (1/11, 0, 0)", "equivalent_wavevectors": 4, "frequency_cm-1": 8, "speed_km_per_s": 1.6, "lifetime_ps": 110, "percent_of_heat": 3.0}, {"branch": 2, "at": "q = (1/11, 0, 1/5)", "equivalent_wavevectors": 8, "frequency_cm-1": 12, "speed_km_per_s": 1.5, "lifetime_ps": 53, "percent_of_heat": 2.4}, {"branch": 2, "at": "q = (1/11, 1/11, 0)", "equivalent_wavevectors": 4, "frequency_cm-1": 11, "speed_km_per_s": 1.7, "lifetime_ps": 83, "percent_of_heat": 2.2}, {"branch": 2, "at": "q = (1/11, 1/11, 1/5)", "equivalent_wavevectors": 8, "frequency_cm-1": 11, "speed_km_per_s": 1.2, "lifetime_ps": 81, "percent_of_heat": 2.0}], "heat_capacity_weighted_anharmonic_linewidth_percent_of_frequency": 5.1, "cubic_forces_at_classical_thermal_displacements_percent_of_harmonic": 24, "four_phonon_percent_of_heat_carrying_phonons_scattering": 36, "tunnelling_percent_of_conductivity": 10}, "structure": {"cell": {"a": 6.414, "c": 12.947}, "sites": [["Ag", "4d", 0, 0.5, 0.25], ["Cd", "2a", 0, 0, 0], ["Sn", "2b", 0, 0, 0.5], ["Te", "8i", 0.2458, 0.2458, 0.3713]], "relaxed_in": "r²SCAN+rVV10", "starting_structure": "a calculated one, made by putting other elements into a structure from the Materials Project or the Crystallography Open Database and relaxing it with the learned potential PET-OMat"}, "ground_state": {"method": "r²SCAN+rVV10", "program": "dft", "energy_above_hull_meV_per_atom": 26, "magnetic_order": "none"}, "notes_on_the_results": {"notes": ["The conductivity would be 70% higher without four-phonon scattering, and 2% lower in the relaxation-time approximation.", "Our own correction for the longest sound waves, which phono3py's mesh samples poorly, gives 12% of the conductivity.", "Tunnelling isn't calculated again for the mean values without four-phonon scattering, with one isotope of each element and in grains, but is held at 0.09 W/(m K).", "By the fitted force constants, the lowest optical mode at Γ is 23 cm⁻¹, moving the atoms mostly perpendicular to c, with 41% of its kinetic energy on Te, 32% on Ag and 21% on Cd; and the lowest mode of the waves that double the cell, at the zone-boundary point q = (0, 0, 1), is 14 cm⁻¹, with 64% of its kinetic energy on Ag and 36% on Te. Under 40 cm⁻¹ the fit can be off by tens of cm⁻¹, and can hide a weak instability.", "At 300 K its phonons are strongly damped. Heat then also shifts their frequencies, which is left out, and can change the value by a third or more.", "A separate calculation of its harmonic spectrum, by frozen waves, found no imaginary mode at its own wavevectors."]}, "run_times": {"this_property": ["Drawing of randomly displaced supercells: 1 s on 4 vCPUs (Intel Xeon).", "r²SCAN+rVV10 single point, 144 runs: from 10 s (24 atoms, 16 k-points) to 88 s (40 atoms, 16 k-points) on 16 vCPUs, summing to 74 min.", "phono3py and FourPhonon, phonon Boltzmann transport with three-phonon scattering and randomly sampled four-phonon processes, after a fit of force constants to given forces (8 atoms, 1,210 three-phonon q-points): 2.5 min on 16 vCPUs (AMD EPYC).", "Together these used 20 vCPU-hours."]}}